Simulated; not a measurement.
{"material": "amorphous SiO₂/largely crystalline HfO₂ with an oxide layer of 50% Lu and 50% Ti", "family": "dipole layers between amorphous silica and largely crystalline hafnia", "design": {"dopant": "Lu", "codopant": "Ti", "share": 50}, "added_cations_1e14_per_cm2": {"Lu": 3.63, "Ti": 3.63}, "method": "Learned potentials made this structure. NEP89 quenched the two films, and PET-MAD relaxed them, and then, with every mass set to 25 u, melted the middle of the stack at 5000 K, held it at 3200 K for 4.5 ps, cooled it to 1400 K in 9 ps and then to 100 K, and relaxed it. r²SCAN at 500 eV (PAW, Γ point, dipole correction) then relaxed it for up to 12 steps, towards 0.12 eV/Å. Atoms tagged 0 stayed where the potentials put them, and those tagged 2 moved as one body. The undoped stacks' and crystalline oxides' values were calculated beforehand in the DFT code, with the same PAW files. A threshold shift is the vacuum step of a blank, which is the same stack with a layer of HfO₂, less this stack's.", "check_against_measurements": "This method missed its check: for six elements, differences between mean shifts were 0.32 V off, where 0.25 was allowed and predicting no change gives 0.44. That supports a large change's direction, and not its size. The other quantities are unchecked. No measured shift was compared for Lu. Measured with Ti alone, in other stacks: about +0.25 V for 1 nm of its oxide (Maeng et al., Applied Physics Letters 96, 082905, 2010).", "limits": "There is no silicon channel, gate metal or fixed charge, and the layer was put at the interface by hand. The potentials have no explicit long-range electrostatics. PET-MAD's energies favour large dipoles more than r²SCAN's do, so it probably exaggerates differences between layers. The slab's free faces can set its gap. The melt's height is fixed by an assumed volume for each oxide, which the added thickness mostly repeats.", "note": "This is one small glass. Its step scatters from glass to glass by 0.6 to 1.2 V, depending on the layer, so only the mean of many is a prediction. A state's shares are as the DFT code divides it among the atoms, and another division would give other shares.", "zero_of_the_shifts": "The blank only adds HfO₂ to HfO₂, which should shift nothing, yet its vacuum step lies 0.26 ± 0.05 V from that of the stack with no layer, for an unknown cause. So the zero of these shifts is unsure by about that much, and those from the blank were mostly more negative than the measured ones. This layer's mean shift is negative from the blank and positive from the stack with no layer, so the calculation doesn't show which way it moves a threshold.", "threshold_shift_of_all_cells_V": {"mean": -0.128, "standard_error": 0.069, "cells": 127, "mean_from_the_stack_with_no_layer": 0.135}, "r2SCAN": {"vacuum_step_hafnia_less_silica_eV": -1.41, "slab_gap_eV": 2.847, "highest_filled_state_shares": {"O": 0.92, "Si": 0.01, "Hf": 0.03, "Lu": 0.02, "Ti": 0.02}, "lowest_empty_state_shares": {"O": 0.21, "Si": 0.01, "Hf": 0.01, "Lu": 0.0, "Ti": 0.77}, "threshold_shift_V": 0.394, "largest_force_left_eV_per_angstrom": 0.065, "dopants": {"Lu": {"effective_coordination_number": 5.1, "oxygen_bond_angstrom": 2.188, "share_of_its_oxygens_on_Si": 0.41, "share_of_its_oxygens_on_Hf": 0.68}, "Ti": {"effective_coordination_number": 4.45, "oxygen_bond_angstrom": 1.893, "share_of_its_oxygens_on_Si": 0.42, "share_of_its_oxygens_on_Hf": 0.63}}, "Si_O_Si_bridges": 40, "oxygens_on_one_Si": 16, "O_O_bonds": 0}, "structure_from_the_learned_potentials": {"cell_angstrom": [10.5, 10.5, 29.0], "elements": "O Si O O O Si Si Si Si O O Si O O O O Si O O O O O O Si O Si O O O O O Si O O O O Si O O Si O O Si O Si Si O O O Si Si Si Si O Si Si O Si O O O Si Si O O O O O O O O O O Hf O O O Hf Hf Hf O O O Hf O O O O Hf Hf Hf Hf O Hf Hf O O O O O Hf Hf O O O Hf Hf Hf O O O O O O O Hf O O O O O O O Hf O O Hf Hf Hf O O Hf O O O O Hf O O O O O O Hf Lu Ti O O O O O O O Ti O O Ti Lu O O Lu O Ti O Lu O", "tags": "1001110111111100000110001101011101111010101110000101000111010000011100012222111221212111111121221122212122212222111211122112121221112211221122121111111111111111111111", "positions_angstrom": [[7.656, 0.689, 12.297], [4.524, 10.298, 5.923], [1.972, 4.996, 6.469], [3.294, 0.205, 9.729], [3.071, 6.713, 10.156], [0.486, 1.558, 12.557], [3.104, 3.962, 7.04], [8.595, 7.385, 11.785], [5.963, 8.32, 11.083], [1.05, 8.399, 10.356], [5.51, 4.793, 13.18], [2.311, 7.741, 11.145], [2.193, 7.061, 12.605], [7.569, 2.568, 10.232], [4.598, 0.019, 7.561], [3.506, 0.895, 5.26], [0.924, 6.164, 6.935], [7.426, 4.479, 6.316], [9.435, 8.549, 8.633], [7.977, 6.469, 12.968], [7.469, 7.92, 10.745], [1.912, 10.171, 6.865], [0.801, 6.593, 8.504], [9.848, 1.529, 6.268], [9.197, 8.689, 12.567], [6.054, 3.867, 14.418], [3.828, 8.836, 5.699], [9.829, 1.921, 11.479], [4.62, 3.964, 6.372], [0.406, 2.282, 15.667], [4.361, 4.577, 10.868], [10.443, 7.567, 9.494], [3.237, 8.404, 8.218], [5.999, 2.302, 13.895], [1.714, 4.556, 10.736], [7.569, 4.431, 14.669], [3.103, 0.204, 11.335], [7.57, 10.186, 7.517], [2.551, 4.786, 14.329], [2.565, 8.672, 6.744], [1.66, 0.695, 11.828], [9.697, 3.078, 6.674], [7.09, 0.284, 16.305], [5.27, 6.924, 11.706], [5.564, 5.278, 11.65], [2.15, 1.126, 6.143], [9.974, 0.565, 7.581], [9.91, 5.659, 6.551], [6.497, 2.114, 6.904], [3.036, 5.062, 10.03], [7.138, 0.727, 6.333], [8.387, 1.363, 10.979], [8.919, 4.444, 7.022], [8.658, 4.427, 8.641], [4.135, 9.626, 8.846], [7.343, 4.046, 9.567], [5.31, 8.954, 9.747], [8.577, 5.694, 14.337], [6.092, 4.233, 8.519], [3.193, 9.069, 11.639], [2.488, 2.455, 7.039], [8.942, 10.105, 8.399], [6.124, 3.7, 6.975], [1.508, 7.546, 6.261], [8.492, 1.073, 5.488], [6.953, 5.01, 10.825], [8.654, 0.206, 9.871], [9.682, 6.754, 10.725], [3.309, 4.565, 8.505], [6.03, 0.002, 5.387], [0.724, 1.404, 5.411], [4.356, 0.935, 12.051], [3.605, 2.747, 21.922], [5.355, 3.864, 22.203], [0.109, 5.274, 21.721], [5.349, 5.234, 23.672], [1.756, 9.246, 19.974], [7.216, 0.027, 19.649], [6.96, 5.353, 19.572], [7.108, 1.28, 23.313], [7.106, 0.024, 21.731], [8.866, 9.296, 20.062], [1.854, 10.484, 23.685], [5.377, 2.799, 17.672], [7.103, 7.998, 21.914], [5.45, 4.143, 20.16], [3.404, 1.217, 17.872], [8.841, 1.314, 19.684], [8.835, 7.878, 17.182], [3.368, 10.441, 19.52], [0.227, 5.384, 19.572], [1.864, 2.772, 18.424], [3.594, 5.274, 21.721], [3.549, 0.208, 16.049], [8.859, 3.862, 22.206], [8.852, 5.237, 23.673], [1.943, 7.015, 16.639], [1.847, 1.286, 19.906], [8.861, 10.485, 23.683], [5.356, 10.485, 23.686], [5.353, 9.115, 22.213], [3.756, 5.322, 19.612], [3.602, 0.023, 21.729], [5.335, 6.667, 19.96], [0.108, 2.747, 21.924], [3.599, 6.526, 23.307], [1.856, 3.865, 22.21], [0.042, 0.061, 19.578], [0.107, 0.025, 21.725], [0.102, 7.999, 21.917], [5.359, 2.427, 23.732], [1.848, 7.678, 23.736], [8.825, 4.512, 20.005], [3.168, 1.853, 15.091], [6.18, 1.544, 18.992], [3.607, 1.278, 23.313], [7.38, 6.969, 18.283], [7.013, 3.967, 18.005], [4.481, 7.075, 15.212], [1.858, 2.427, 23.74], [5.354, 7.675, 23.735], [1.871, 4.126, 20.076], [5.339, 9.517, 19.922], [7.101, 6.528, 23.302], [10.2, 6.875, 18.307], [7.098, 5.273, 21.717], [0.018, 0.389, 16.146], [8.854, 9.115, 22.209], [0.108, 1.276, 23.313], [8.355, 1.242, 16.647], [7.164, 9.532, 17.452], [3.402, 5.64, 15.995], [7.11, 2.748, 21.919], [8.849, 7.677, 23.734], [8.575, 6.697, 15.64], [3.782, 3.554, 18.564], [1.852, 9.115, 22.21], [3.601, 7.998, 21.923], [1.141, 2.872, 13.183], [10.031, 5.252, 13.897], [1.852, 5.235, 23.683], [8.857, 2.428, 23.74], [0.14, 3.935, 18.244], [0.102, 6.529, 23.306], [8.861, 2.787, 18.175], [1.573, 7.904, 18.079], [4.303, 6.045, 17.786], [7.098, 10.346, 14.708], [9.263, 9.355, 15.436], [2.016, 6.585, 19.358], [4.494, 10.038, 14.381], [3.408, 9.048, 17.937], [0.289, 1.338, 17.974], [5.711, 0.602, 13.264], [0.015, 9.294, 17.8], [5.645, 1.027, 16.478], [8.756, 9.972, 13.733], [5.354, 7.878, 18.254], [5.851, 9.203, 12.421], [1.742, 10.054, 15.774], [4.194, 8.082, 13.489], [5.147, 3.998, 15.784], [1.887, 3.097, 15.046], [2.265, 3.929, 16.686], [1.22, 5.061, 12.719], [10.217, 0.612, 13.715]]}, "structure_after_r2SCAN": {"cell_angstrom": [10.5, 10.5, 29.0], "elements": "O Si O O O Si Si Si Si O O Si O O O O Si O O O O O O Si O Si O O O O O Si O O O O Si O O Si O O Si O Si Si O O O Si Si Si Si O Si Si O Si O O O Si Si O O O O O O O O O O Hf O O O Hf Hf Hf O O O Hf O O O O Hf Hf Hf Hf O Hf Hf O O O O O Hf Hf O O O Hf Hf Hf O O O O O O O Hf O O O O O O O Hf O O Hf Hf Hf O O Hf O O O O Hf O O O O O O Hf Lu Ti O O O O O O O Ti O O Ti Lu O O Lu O Ti O Lu O", "tags": "1001110111111100000110001101011101111010101110000101000111010000011100012222111221212111111121221122212122212222111211122112121221112211221122121111111111111111111111", "positions_angstrom": [[7.702, 0.715, 12.247], [4.524, 10.298, 5.923], [1.972, 4.996, 6.469], [3.304, 0.238, 9.684], [3.086, 6.748, 10.13], [0.526, 1.621, 12.452], [3.104, 3.962, 7.04], [8.629, 7.388, 11.725], [6.013, 8.322, 11.018], [1.06, 8.435, 10.324], [5.561, 4.801, 13.116], [2.327, 7.787, 11.105], [2.211, 7.127, 12.571], [7.554, 2.572, 10.208], [4.598, 0.019, 7.561], [3.506, 0.895, 5.26], [0.924, 6.164, 6.935], [7.426, 4.479, 6.316], [9.435, 8.549, 8.633], [8.008, 6.488, 12.911], [7.507, 7.899, 10.67], [1.912, 10.171, 6.865], [0.801, 6.593, 8.504], [9.848, 1.529, 6.268], [9.244, 8.704, 12.468], [6.144, 3.868, 14.312], [3.828, 8.836, 5.699], [9.855, 1.97, 11.388], [4.62, 3.964, 6.372], [0.51, 2.346, 15.528], [4.345, 4.61, 10.852], [10.459, 7.579, 9.48], [3.237, 8.404, 8.218], [6.101, 2.313, 13.801], [1.683, 4.609, 10.657], [7.652, 4.428, 14.573], [3.14, 0.247, 11.286], [7.57, 10.186, 7.517], [2.673, 4.824, 14.172], [2.565, 8.672, 6.744], [1.693, 0.732, 11.759], [9.697, 3.078, 6.674], [7.215, 0.339, 16.166], [5.298, 6.947, 11.647], [5.572, 5.301, 11.598], [2.15, 1.126, 6.143], [9.974, 0.565, 7.581], [9.91, 5.659, 6.551], [6.497, 2.114, 6.904], [3.032, 5.099, 10.003], [7.138, 0.727, 6.333], [8.41, 1.392, 10.93], [8.919, 4.444, 7.022], [8.658, 4.427, 8.641], [4.135, 9.626, 8.846], [7.345, 4.051, 9.551], [5.335, 8.959, 9.704], [8.626, 5.712, 14.259], [6.092, 4.233, 8.519], [3.226, 9.11, 11.576], [2.488, 2.455, 7.039], [8.942, 10.105, 8.399], [6.124, 3.7, 6.975], [1.508, 7.546, 6.261], [8.492, 1.073, 5.488], [6.965, 5.03, 10.792], [8.66, 0.207, 9.861], [9.727, 6.738, 10.702], [3.309, 4.565, 8.505], [6.03, 0.002, 5.387], [0.724, 1.404, 5.411], [4.406, 0.955, 11.993], [3.792, 2.805, 21.707], [5.542, 3.922, 21.989], [0.295, 5.332, 21.507], [5.536, 5.293, 23.458], [1.952, 9.299, 19.753], [7.399, 0.07, 19.449], [7.148, 5.402, 19.367], [7.295, 1.339, 23.098], [7.293, 0.082, 21.516], [9.059, 9.342, 19.854], [2.041, 10.542, 23.47], [5.54, 2.855, 17.58], [7.29, 8.056, 21.699], [5.641, 4.177, 19.925], [3.58, 1.309, 17.714], [9.014, 1.357, 19.439], [8.996, 7.943, 17.024], [3.561, 10.506, 19.329], [0.4, 5.438, 19.363], [2.035, 2.828, 18.255], [3.78, 5.333, 21.507], [3.668, 0.258, 15.929], [9.046, 3.92, 21.992], [9.039, 5.295, 23.459], [2.166, 7.063, 16.426], [2.026, 1.339, 19.733], [9.048, 10.543, 23.468], [5.543, 10.543, 23.472], [5.54, 9.173, 21.999], [3.926, 5.399, 19.413], [3.789, 0.081, 21.515], [5.51, 6.713, 19.775], [0.295, 2.806, 21.709], [3.786, 6.584, 23.092], [2.043, 3.923, 21.995], [0.228, 0.108, 19.371], [0.294, 0.083, 21.511], [0.288, 8.057, 21.702], [5.546, 2.486, 23.518], [2.035, 7.736, 23.522], [9.013, 4.562, 19.795], [3.28, 1.887, 14.93], [6.306, 1.578, 18.884], [3.794, 1.336, 23.098], [7.567, 7.047, 18.141], [7.204, 4.009, 17.804], [4.71, 7.046, 15.041], [2.045, 2.485, 23.525], [5.54, 7.733, 23.52], [2.029, 4.194, 19.882], [5.513, 9.547, 19.736], [7.287, 6.586, 23.088], [10.399, 6.927, 18.08], [7.285, 5.332, 21.503], [0.173, 0.422, 15.957], [9.04, 9.174, 21.995], [0.294, 1.334, 23.099], [8.51, 1.269, 16.451], [7.312, 9.598, 17.312], [3.615, 5.621, 15.811], [7.296, 2.806, 21.704], [9.036, 7.735, 23.519], [8.638, 6.727, 15.539], [3.926, 3.634, 18.397], [2.038, 9.174, 21.995], [3.788, 8.056, 21.708], [1.193, 2.936, 13.051], [10.081, 5.267, 13.843], [2.039, 5.294, 23.469], [9.044, 2.486, 23.525], [0.326, 4.001, 18.037], [0.288, 6.587, 23.092], [9.064, 2.844, 17.924], [1.74, 7.941, 17.849], [4.488, 6.103, 17.6], [7.184, 10.341, 14.595], [9.385, 9.374, 15.295], [2.191, 6.638, 19.134], [4.624, 10.054, 14.31], [3.611, 9.161, 17.701], [0.488, 1.373, 17.775], [5.799, 0.615, 13.165], [0.177, 9.347, 17.601], [5.797, 1.11, 16.352], [8.83, 10.0, 13.628], [5.533, 7.934, 18.062], [5.922, 9.228, 12.338], [1.883, 10.066, 15.576], [4.245, 8.125, 13.413], [5.244, 4.02, 15.675], [2.003, 3.132, 14.901], [2.425, 3.969, 16.518], [1.248, 5.12, 12.648], [10.278, 0.672, 13.614]]}, "run_times": ["melt and quench of 2 cells with the learned potential PET-MAD, 64 runs (166 atoms): 2,174 to 5,168 s each on 4 vCPUs (AMD EPYC, Intel Xeon).", "r²SCAN relaxation, 128 runs (166 atoms): 127 to 1,199 s each on 16 vCPUs (AMD EPYC, Intel Xeon).", "HSE06 single point, 3 runs (166 atoms): 508 to 997 s each on 16 vCPUs (AMD EPYC, Intel Xeon)."]}